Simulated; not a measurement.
{"fragment": "CpH", "formula": "C5H6", "abbreviations": {"CpH": "cyclopentadiene, C5H6"}, "face": "Ru(0001)", "about": "Part of a network of reactions for the thermal atomic layer deposition of Ru on itself. The slab was cut from the crystal at rev-vdW-DF2's lattice (a = 2.711, c = 4.276 Å), and is 6.4 Å thick, with its lowest 50% of atoms held. In rev-vdW-DF2's tests of this slab with Cl, CO and an adatom, a finer k-mesh than the energies' moved an energy of adsorption by up to 0.01 eV (0.5%), a wider cell (where the site was the same) by 0.01 eV (0.6%), and more held layers by 0.07 eV (3.3%), where the percentages are of those energies' mean size.", "method": "Plane-wave PAW DFT. rev-vdW-DF2 made the structures and vibrations, from starts that learned potentials proposed, and r²SCAN+rVV10, optB88-vdW and RPBE are single points on those structures. optB88-vdW is close kin to rev-vdW-DF2, so their agreement shows little, and RPBE has no dispersion, so it binds large fragments too weakly. A star marks what is adsorbed. Each fragment is alone in its cell on a clean face, where a film that grows is crowded and rough. Energies are electronic, with no zero-point energy unless they say so. The slab is Ru64, with its lowest 32 atoms held, in a cell of 1.02 nm² by 22.5 Å, with a dipole correction. Its k-mesh is 2×2 shifted for structures and 3×3 shifted for energies, which are extrapolated from a Gaussian smearing of 0.2 eV. Each energy had a search for lower electronic states. rev-vdW-DF2's also tested for a magnet, and the other methods have spin only where it found one. Free molecules and solids were relaxed in rev-vdW-DF2 too, in cells and meshes of their own, and each method has one cutoff for them and the slab. Atoms count as bonded within 1.22 times the sum of their covalent radii plus 0.1 Å, and hollows of different stacking aren't told apart. Wavenumbers are with the slab held still, so by the reduced mass the stretch of a bond to one of its atoms is too low, by up to about half where that atom is much the lighter.", "search": "The learned potential PET-MAD relaxed 64 starts, which were made by docking it at random sites. It then tried 32 changes to the lowest. Another learned potential relaxed 96 more starts. DFT relaxed 5 of the proposed structures.", "known_errors": ["Against 9 binding energies of H, O and small molecules on Ru, Rh and Ir, derived from measurements, the mean absolute error was 0.33 eV (29% of the mean size) in rev-vdW-DF2, 0.49 (43%) in r²SCAN+rVV10, 0.33 (29%) in optB88-vdW and 0.29 (25%) in RPBE. In rev-vdW-DF2, all of them were too strong. RPBE's error is mostly that of NH₃ and two alkanes, which it binds too weakly or not at all. In rev-vdW-DF2, 7 differences between them of over 0.2 eV (0.61 on average) were 25% off, and 100% had the right sign. So rev-vdW-DF2 missed our pass mark (0.2 eV and 25%, with differences under 50% off and 85% right in sign). Trends between faces are barely tested. No measured case had a halogen, a precursor or a large ligand, or was on Mo or a compound.", "A random 75 early fragments were searched again, about three times as hard and from another seed. In rev-vdW-DF2 that found a state over 0.1 eV lower (3% of a mean formation energy) in 6 of them, by at most 0.8 eV. The larger ones among them had had about 50 to 65 starts on PET-MAD, where later ones have 112."], "first_starts_that_became_something_else_on_PET-MAD": {"cyclo[CH(C)CH2CHCH]* + H*": 1, "cyclo[CCCHCH2CH]* + 2 H*": 1}, "adsorption_energy_eV": {"reaction": "CpH(g) → CpH*", "rev-vdW-DF2": -2.37, "r²SCAN+rVV10": -2.73, "optB88-vdW": -2.21, "RPBE": -0.87, "range": "1.86 eV, 91% of their mean size (0.52 eV without RPBE)", "signs": "agree"}, "formation_energy_eV": {"reaction": "5 CH4(g) → CpH* + 7 H2(g)", "rev-vdW-DF2": 3.63, "r²SCAN+rVV10": 4.03, "optB88-vdW": 3.76, "RPBE": 5.63, "range": "2.00 eV, 47% of their mean size (0.40 eV without RPBE)", "signs": "agree"}, "desorption": {"about": "Whole, by detailed balance with an ideal gas, assuming that every collision sticks with no barrier, on 15 sites a nm². It may react sooner. The adsorbate's atoms vibrate harmonically on a rigid slab, with imaginary modes and those under 50 cm⁻¹ raised to that, which understates the entropy of what is loosely bound.", "°C": [200, 300, 400], "rev-vdW-DF2_zero_point_change_on_adsorbing_eV": -0.01, "free_energy_of_adsorption_at_10_Pa_eV": {"rev-vdW-DF2": [-1.05, -0.78, -0.51], "r²SCAN+rVV10": [-1.41, -1.13, -0.86], "optB88-vdW": [-0.89, -0.62, -0.34], "RPBE": [0.45, 0.73, 1.0]}, "log10_rate_constant_per_s": {"rev-vdW-DF2": [-7.2, -2.9, 0.1], "r²SCAN+rVV10": [-11.0, -6.0, -2.5], "optB88-vdW": [-5.5, -1.5, 1.3], "RPBE": [8.8, 10.3, 11.4], "range": [19.8, 16.3, 13.9], "range_without_RPBE": [5.5, 4.5, 3.8]}}, "in_rev-vdW-DF2": {"bonded": "C to 1 Ru (×4); H to 1 Ru", "bonds_to_the_slab_Å": {"C1–Ru(s)": [2.26], "C3–Ru(s)": [2.27], "C5–Ru(s)": [2.18], "H8–Ru(s)": [1.95], "C10–Ru(s)": [2.18]}, "own_bonds_Å": {"C1–C3": 1.48, "C3–C5": 1.44, "C5–C7": 1.52, "C7–H8": 1.15, "C1–C10": 1.44, "C7–C10": 1.52}, "bader_charge_e": -0.31, "bader_charges_e": {"C1": -0.14, "C3": -0.14, "C5": -0.12, "C7": -0.0, "C10": -0.12}, "work_function_eV": {"clean": 5.3, "with_it": 4.33}, "d_band_centre_of_the_bonded_atoms_when_clean_eV": -1.46, "largest_move_of_a_slab_atom_Å": 0.12, "wavenumbers_cm-1": "76 81 129 277 327 342 464 550 708 723 769 783 850 870 889 922 947 952 987 1037 1038 1196 1227 1276 1312 1339 1525 2365 2858 3065 3069 3077 3085", "poses_and_their_eV_above_it_on_the_structures_mesh": [["C to 1 Ru (×4); H to 1 Ru", 0.0], ["C to 1 Ru (×4); H to 1 Ru", 0.04], ["C to 1 Ru (×4)", 0.16]], "structure_Å": "C1 0.00 0.00 2.15; H2 0.59 -0.84 2.53; C3 -1.48 -0.02 2.15; H4 -2.04 -0.87 2.52; C5 -1.96 1.34 2.21; H6 -2.92 1.58 2.67; C7 -0.76 2.25 2.47; H8 -0.78 3.27 1.95; H9 -0.77 2.61 3.52; C10 0.45 1.37 2.21; H11 1.40 1.63 2.66; Ru(s) 0.61 0.76 0.11; Ru(s) -2.13 0.76 0.12; Ru(s) -0.76 3.11 0.00"}, "run_times": ["a search for a fragment's poses with the learned potential PET-MAD (75 atoms): 185 s on 16 vCPUs (AMD EPYC).", "relaxations with a learned potential, and not DFT (75 atoms): 16 s on one shared H100.", "rev-vdW-DF2 relaxation of a slab, 6 runs (64 to 75 atoms): 29 to 163 s each on 16 vCPUs (AMD EPYC).", "rev-vdW-DF2 single point on a slab, with a search for lower electronic states, 3 runs (64 to 75 atoms): 16 to 310 s each on 16 vCPUs (AMD EPYC).", "r²SCAN+rVV10 single point on a slab, with a search for lower electronic states, 2 runs (64 to 75 atoms): 123 to 130 s each on 16 vCPUs (AMD EPYC).", "optB88-vdW single point on a slab, with a search for lower electronic states, 2 runs (64 to 75 atoms): 32 to 47 s each on 16 vCPUs (AMD EPYC).", "RPBE single point on a slab, with a search for lower electronic states, 2 runs (64 to 75 atoms): 24 to 32 s each on 16 vCPUs (AMD EPYC).", "rev-vdW-DF2 force constants of an adsorbate by finite differences in the DFT code, 2 runs (75 atoms): 417 to 419 s each on 16 vCPUs (AMD EPYC)."]}